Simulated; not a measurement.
{"formula": "Cu2HgSiSe3S", "space_group": "Cm", "property": "point defect", "of": {"defect": "S vacancy"}, "method": {"name": "DD-RSH-CAM supercell at one k-point, with the atoms held where r²SCAN left them after a search in PBEsol, and corrected for its size", "program": "VASP 6.6.1, with our DFT code for the band gap and the permittivities, our DFT code for the step to the valence-band top, and pydefect 0.10.1 for the correction", "known_error": "Seven anion vacancies' levels were 0.2 eV from measured ones on average. Any check of this hybrid's levels against measurement, here or in the notes, used r²SCAN's step from the supercell's highest filled level to the valence-band top. None was repeated with the hybrid's own step, which is used here. That step is calculated in our DFT code, and is taken to be the same in VASP."}, "notes": ["Those differ slightly, which adds to the error of any difference between the runs, and can by itself fail a check.", "Charges from +2 to −2 were calculated, in a supercell of 48 atoms whose images lie 10.5 Å apart. There, at one mean-value k-point, away from Γ, VASP relaxed 14 defect structures with PBEsol, and then, with r²SCAN, the best at each charge that the defect held. A relaxation stops, often at its first step in the second functional, once it is predicted to gain under 4 meV more in the first or 8 meV in the second, and that gain is counted. One that runs out of steps may have up to 50 meV left. The size correction (after Kumagai and Oba) uses a static permittivity of 11.7 to 16.2 by axis, from our DFT code's perturbation theory with r²SCAN. That functional gives this crystal a direct gap of only 0.37 eV, so the permittivity is a rough one, from a coarse k-mesh that avoids the points of high symmetry.", "The remaining notes are on the crystal's structure and ground state.", "r²SCAN puts Cu's and Ag's filled d levels too high, so such a compound's gap is typically 0.6 to 1.1 eV too narrow, and can close."], "caution": "Some of these results are doubtful; see the notes after them.", "values": {"host_band_gap_eV": 1.44, "stable_charges": [2, 0, -1], "transition_levels": [{"charges": "+2/0", "above_valence_band_eV": 0.39, "below_conduction_band_eV": 1.06}, {"charges": "0/-1", "above_valence_band_eV": 1.32, "below_conduction_band_eV": 0.12}]}, "structure": {"cell": {"a": 8.026, "b": 8.051, "c": 6.669, "beta": 126.51}, "sites": [["Cu", "4b", 0, 0.2351, 0], ["Hg", "2a", 0.501, 0, 0.4883], ["Si", "2a", 1.0006, 0, 0.4774], ["Se", "2a", 0.6435, 0, 0.2122], ["Se", "4b", 0.1289, 0.2204, 0.7511], ["S", "2a", 0.0912, 0, 0.2314]], "relaxed_in": "r²SCAN", "starting_structure": "a calculated one from the Open Quantum Materials Database"}, "ground_state": {"method": "r²SCAN", "program": "our DFT code", "energy_above_hull_meV_per_atom": 11, "magnetic_order": "none"}, "notes_on_the_results": {"notes": ["VASP then ran DD-RSH-CAM on five of the defect's structures and on the perfect cell, with the atoms held. Those are the states that were stable in r²SCAN or might become so, and the hybrid hasn't tested any other charge. The valence-band top is the perfect cell's highest level, moved by DD-RSH-CAM's own step from its k-point to the true top, and the gap of 1.4 eV is DD-RSH-CAM's by our DFT code. These values leave out spin–orbit coupling, which narrows the ground state's gap by 0.02 eV. The step from the perfect cell's highest filled level to the valence-band top is 0.28 eV, by two DD-RSH-CAM runs in our DFT code on r²SCAN's structures: the perfect supercell at its one k-point, and the crystal's own cell on a k-mesh. Having only one k-point shifts that level, usually downwards through the exact exchange, and counting the step from it cancels that error. DD-RSH-CAM's share of exact exchange falls from 100% at short range to 10% at long range, which is the inverse of the crystal's electronic permittivity, and is half way between at 0.4 Å. In our tests DD-RSH-CAM gives Cu₂O its measured gap, but makes those of CuCl, CuBr and CuI 0.5 to 0.8 eV too wide.", "As the Fermi level rises through the gap, the defect's charge goes from +2 to 0, then −1. (+2/0) lies 0.39 eV above the valence-band top and 1.06 eV below the conduction-band bottom. It takes more than one electron at once (negative U), and there the charge +1 lies 0.62 eV higher. (0/−1) lies 1.32 eV above the valence-band top and 0.12 eV below the conduction-band bottom.", "Counting from the valence-band top, the study from r²SCAN's energies, in HSE06's gap of 1.1 eV, has (+2/0) at 0.09 eV. That puts (+2/0) 0.99 eV below HSE06's conduction-band bottom.", "At a charge of +2, one Si atom nearby moves 1.2 Å away from the site, and then has 3 Se at 2.24 to 2.27 Å and 1 Cu at 2.57 Å. At a charge of 0, one Hg atom nearby moves 2.2 Å, into the empty site, and then has 1 Si at 2.61 Å and 2 Cu at 2.72 to 3.18 Å. At a charge of −1, with one unpaired electron and 48% of the atoms' spin on one Si and one Hg, one Hg atom nearby moves 2.3 Å, into the empty site, and then has 1 Si at 2.67 Å and 2 Cu at 2.73 Å.", "At a charge of +2, DD-RSH-CAM leaves a force of 0.9 eV/Å, net of any in the perfect cell, on an atom, so that state might gain up to some tenths of an eV by relaxing.", "At a charge of 0 and −1 it has in effect become Hg on S's site beside a vacancy of Hg. No barrier to that change was calculated, so a plain vacancy may persist, with other levels. Only the nearest neighbours are listed, so longer bonds may be left out."]}, "run_times": {"this_property": ["Our DFT code, r²SCAN DFPT permittivity and Born charges with their ground state (8 atoms, 245 k-points, further k-points of its own for the field's response): 2.2 min on 16 vCPUs (AMD EPYC).", "Our DFT code, RPA@r²SCAN dielectric matrix at one q-point with its ground state (8 atoms, 4 k-points, 722 empty bands, 150 eV screening cutoff): 21 s on 16 vCPUs (AMD EPYC).", "Our DFT code, DD-RSH-CAM single point (8 atoms, 100 k-points): 1.8 min on 16 vCPUs (AMD EPYC).", "Our DFT code, DD-RSH-CAM's screened stand-in single point with band energies (8 atoms, 100 k-points, bands at 3 k-points): 2.1 min on 16 vCPUs (AMD EPYC).", "Our DFT code, r²SCAN single point (8 atoms, 60 k-points): 10 s on 4 vCPUs (AMD EPYC).", "Our DFT code, HSE06 single point with band energies (8 atoms, 100 k-points, bands at 3 k-points): 93 s on 16 vCPUs (AMD EPYC).", "Our DFT code, r²SCAN single point with band energies (8 atoms, 5×5×5 k-mesh, bands at 4 k-points): 16 s on 4 vCPUs (AMD EPYC).", "Our DFT code, r²SCAN DFPT permittivity and Born charges with their ground state (8 atoms, 60 k-points): 2.7 min on 16 vCPUs (AMD EPYC).", "Our DFT code, r²SCAN DFPT Γ-point phonons with their ground state (8 atoms, 60 k-points): 16 min on 16 vCPUs (AMD EPYC).", "pydefect, finite-size charge corrections, 19 runs: 2 to 3 s each on 4 vCPUs, summing to 47 s.", "Our DFT code, DD-RSH-CAM single point of the perfect supercell for the step to the valence-band top (48 atoms, 1 k-point): 41 s on 16 vCPUs (Intel Xeon).", "Our DFT code, DD-RSH-CAM single point with band edges for the step to the valence-band top (8 atoms, 125 k-points): 49 s on 16 vCPUs (Intel Xeon).", "Its runs, timed or not, include those on the perfect crystal, and the semilocal search for the defect's structures."]}}